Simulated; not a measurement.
{"material": "Ru(0001) on Sn-ended SrSnO₃(010) (orthorhombic perovskite structure)", "family": "metal films on oxides and halides", "design": {"metal": "Ru(0001)", "substrate": "SrSnO3(010):Sn"}, "interface": "Ru(0001) on Sn-ended SrSnO₃(010) (orthorhombic perovskite structure)", "metal_structure": "hcp", "model": "A clean film on a clean face, at 0 K. It is strained to a common cell with at least six of its atoms to a layer, and never to a smaller one or a multiple of that, even where the two lattices match, so it usually meets the face at many different sites. The work of adhesion is the work to part them, or twice the metal's surface energy if that is less. The contact angle follows from it by the Young–Dupré equation.", "method": "r²SCAN+rVV10 with PAW at 450 eV, in the DFT code. The learned potential PET-MAD searched for the face's reconstruction and the film's placing, and DFT relaxed the lowest that it found, with the ceramic's lower half held and the film's outer layers rigid. There is no dipole correction. Each material's crystal and surface energy, and an insulator's band edges, were calculated once beforehand, and aren't among this design's timed runs.", "check_against_measurements": {"summary": "The work of adhesion was compared with published wetting, mostly read at second hand (Harding 1970, Ogino 1973, Li 1992, Gladkikh 2015, and others). Nearly all is of liquid drops, whose works were divided by 0.78, the median ratio of the liquids' measured tensions to the calculated surface energies. On 46 pairs, changes were 0.73 J/m² off, against 0.84 for predicting none, but changes of substrate alone were no better than predicting none, and Fe, Co and Ni on silica came out about 1 J/m² too low. So the least change is supported only for a change of metal. A single contact angle, fitted to all pairs, does better, at 0.60. Pairs that reacted in the laboratory were left out, though some are allowed here, such as Ti on MgO. The angle was not scored, and the height and the barrier are unchecked. Three pairs that were found later, on Y₂O₃ and BaTiO₃, were missed by 0.4 to 0.6 J/m², and leave those figures nearly as they are. Only 16 of the listed crystals were compared, so the rest are unchecked, as are films of Sb, Bi and compounds.", "properties": {"work of adhesion": {"bar": "missed, with an error in a change of 0.73 J/m² where at most 0.45 was allowed, and 73% of signs right where 80% were needed", "least_change_taken_as_resolved": "0.8 J/m²"}}, "failed": {"a work of adhesion's change between two substrates": "an error in a change of 0.68 J/m², against a bar of 0.45 and 0.60 for predicting no change"}}, "warnings": ["This face's ending names its highest atoms, or an ionic crystal's highest cation, which needn't make up its whole outer plane.", "A barrier below about 1 eV may be no barrier at all, since r²SCAN's Fermi level stops near its own conduction edge, which lies up to 0.8 eV below HSE06's."], "work_of_adhesion_J_per_m2": 2.31, "work_to_part_J_per_m2": 2.31, "work_to_part_before_sides_relax_J_per_m2": 3.09, "work_to_part_by_PET_MAD_J_per_m2": 1.71, "given_back_as_sides_relax_J_per_m2": {"film": 0.14, "ceramic": 0.64}, "contact_angle_degrees": 107, "metal_surface_energy_J_per_m2": 3.24, "ceramic_surface_energy_mean_of_both_faces_J_per_m2": 1.5, "first_layer_above_highest_ceramic_atom_angstrom": 1.89, "first_layer_to_nearest_ceramic_atom": {"Ru–Sr": {"least_angstrom": 4.4, "mean_angstrom": 4.76, "film_atoms": 15, "film_atoms_near_the_least": 8, "near_means_within_angstrom": 0.35}, "Ru–O": {"least_angstrom": 2.12, "mean_angstrom": 2.54, "film_atoms": 15, "film_atoms_near_the_least": 9, "near_means_within_angstrom": 0.35}, "Ru–Sn": {"least_angstrom": 2.58, "mean_angstrom": 2.92, "film_atoms": 15, "film_atoms_near_the_least": 8, "near_means_within_angstrom": 0.35}}, "in_the_top_angstrom_of_a_cell_of_the_bare_face": "4 O and 2 Sn", "area_angstrom2": 97.8, "film_principal_strains": [0.0374, -0.0018], "angle_as_laid_between_film_shortest_in_plane_bond_and_face_shortest_repeat_degrees": 15.9, "k_mesh": [3, 2, 1], "electron_barrier_with_HSE06_edges_eV": 0.85, "ceramic_HSE06_gap_on_its_mesh_eV": 3.64, "barrier_range_over_the_middle_atoms_eV": 0.23, "barrier_definition": "The bulk's HSE06 conduction edge, lined up on the electrostatic potential at the slab's middle atoms, less the slab's r²SCAN+rVV10 Fermi level. The range is the span of those atoms' line-ups. That span is between single sites of a thin, relaxed slab, and isn't the mean's error. In 173 test designs the innermost atoms alone moved the mean by at most about 0.25 eV.", "bulk_HSE06_and_r2SCAN_edges_seconds_on_16_CPUs": 79, "crystals": ["SrSnO₃ is indexed in Pnma, with a = 5.713 Å, b = 8.066 Å, c = 5.703 Å, as DFT relaxed it. It started from the Crystallography Open Database's entry 9014162, which PET-MAD relaxed first."], "structure_relaxed_by_PET_MAD": {"cell_angstrom": [[5.703, 5.713, 0.0], [-11.406, 5.713, 0.0], [0.0, 0.0, 33.902]], "elements": ["Sr", "Sr", "Sr", "Sr", "Sr", "Sr", "O", "O", "O", "O", "O", "O", "O", "O", "O", "O", "O", "O", "Sn", "Sn", "Sn", "Sn", "Sn", "Sn", "O", "O", "O", "O", "O", "O", "Sr", "Sr", "Sr", "Sr", "Sr", "Sr", "O", "O", "O", "O", "O", "O", "O", "O", "O", "O", "O", "O", "Sn", "Sn", "Sn", "Sn", "Sn", "Sn", "O", "O", "O", "O", "O", "O", "Sr", "Sr", "Sr", "Sr", "Sr", "Sr", "O", "O", "O", "O", "O", "O", "O", "O", "O", "O", "O", "O", "Sn", "Sn", "Sn", "Sn", "Sn", "Sn", "O", "O", "O", "O", "O", "O", "Sr", "Sr", "Sr", "Sr", "Sr", "Sr", "O", "O", "O", "O", "O", "O", "O", "O", "O", "O", "O", "O", "Sn", "Sn", "Sn", "Sn", "Sn", "Sn", "O", "O", "O", "O", "O", "O", "Ru", "Ru", "Ru", "Ru", "Ru", "Ru", "Ru", "Ru", "Ru", "Ru", "Ru", "Ru", "Ru", "Ru", "Ru", "Ru", "Ru", "Ru", "Ru", "Ru", "Ru", "Ru", "Ru", "Ru", "Ru", "Ru", "Ru", "Ru", "Ru", "Ru", "Ru", "Ru", "Ru", "Ru", "Ru", "Ru", "Ru", "Ru", "Ru", "Ru", "Ru", "Ru", "Ru", "Ru", "Ru", "Ru", "Ru", "Ru", "Ru", "Ru", "Ru", "Ru", "Ru", "Ru", "Ru", "Ru", "Ru", "Ru", "Ru", "Ru"], "positions_angstrom": [[-2.762, 5.908, 5.661], [-8.466, 5.908, 5.661], [2.941, 5.908, 5.661], [-5.795, 8.764, 5.661], [-0.092, 3.051, 5.661], [-5.795, 3.051, 5.661], [-2.559, 8.476, 5.5], [-8.262, 8.476, 5.5], [-2.559, 2.762, 5.5], [-5.998, 5.619, 5.5], [5.408, 5.619, 5.5], [-0.295, 5.619, 5.5], [-4.016, 10.269, 7.308], [1.687, 4.556, 7.308], [-4.016, 4.556, 7.308], [-4.541, 7.413, 7.308], [1.162, 1.699, 7.308], [1.162, 7.413, 7.308], [-2.862, 8.585, 7.51], [2.841, 2.872, 7.51], [-2.862, 2.872, 7.51], [-5.695, 5.728, 7.51], [0.008, 0.015, 7.51], [0.008, 5.728, 7.51], [-1.671, 6.908, 7.791], [-7.375, 6.908, 7.791], [-1.671, 1.195, 7.791], [-6.886, 4.052, 7.792], [-6.886, 9.765, 7.792], [-1.183, 4.052, 7.792], [-8.532, 5.556, 9.565], [2.874, 5.556, 9.565], [-2.829, 5.556, 9.565], [-0.024, 8.412, 9.565], [-5.727, 8.412, 9.565], [-0.024, 2.699, 9.565], [-3.212, 8.65, 9.552], [2.492, 2.936, 9.552], [-3.212, 2.936, 9.552], [-5.344, 5.793, 9.552], [-11.048, 5.793, 9.552], [0.359, 5.793, 9.552], [-6.934, 4.092, 11.308], [-6.934, 9.806, 11.308], [-1.231, 4.092, 11.308], [-1.621, 6.949, 11.308], [-7.324, 6.949, 11.308], [-1.621, 1.236, 11.308], [-5.703, 5.713, 11.568], [0.0, 0.0, 11.568], [0.0, 5.713, 11.568], [-2.852, 8.57, 11.568], [2.852, 2.857, 11.568], [-2.852, 2.857, 11.568], [-4.467, 7.33, 11.854], [1.236, 1.616, 11.854], [1.236, 7.33, 11.854], [-4.088, 10.186, 11.854], [1.615, 4.473, 11.854], [-4.088, 4.473, 11.854], [-2.866, 5.856, 13.573], [-8.595, 5.877, 13.578], [2.818, 5.867, 13.57], [-5.679, 8.716, 13.581], [0.045, 3.03, 13.584], [-5.686, 2.995, 13.575], [-2.503, 8.491, 13.61], [-8.196, 8.504, 13.614], [-2.466, 2.798, 13.604], [-6.08, 5.644, 13.608], [5.331, 5.645, 13.603], [-0.354, 5.657, 13.613], [-4.107, 10.187, 15.37], [1.626, 4.504, 15.359], [-4.085, 4.477, 15.369], [-4.477, 7.317, 15.423], [1.237, 1.622, 15.386], [1.238, 7.364, 15.365], [-2.855, 8.564, 15.628], [2.837, 2.885, 15.641], [-2.838, 2.866, 15.612], [-5.729, 5.698, 15.62], [-0.014, 0.011, 15.613], [0.023, 5.739, 15.648], [-1.602, 6.967, 15.891], [-7.322, 6.978, 15.909], [-1.602, 1.267, 15.914], [-6.967, 4.104, 15.908], [-6.957, 9.839, 15.908], [-1.225, 4.123, 15.918], [-8.628, 5.564, 17.533], [2.938, 5.65, 17.65], [-2.86, 5.54, 17.51], [0.012, 8.491, 17.637], [-5.745, 8.392, 17.548], [-0.036, 2.711, 17.633], [-3.257, 8.732, 17.68], [2.383, 3.009, 17.704], [-3.172, 2.874, 17.702], [-5.363, 5.61, 17.687], [-11.074, 5.882, 17.699], [0.515, 5.856, 17.708], [-6.758, 3.887, 19.788], [-7.01, 9.916, 19.066], [-1.252, 4.235, 19.118], [-1.611, 7.022, 18.972], [-7.342, 6.918, 19.044], [-1.463, 1.413, 19.77], [-5.818, 5.766, 19.683], [-11.368, 5.599, 19.7], [-0.097, 5.824, 19.652], [-2.854, 8.437, 19.673], [2.977, 2.82, 19.649], [-2.766, 3.045, 19.713], [-4.837, 7.632, 19.907], [1.338, 1.518, 19.992], [1.239, 7.609, 19.995], [-3.832, 10.237, 19.939], [1.573, 4.568, 20.268], [-3.964, 4.851, 19.989], [-1.335, 1.703, 21.969], [0.641, 3.718, 22.089], [-2.038, 4.48, 22.101], [-4.569, 5.107, 22.036], [-7.398, 6.016, 22.08], [-10.032, 6.816, 22.044], [2.468, 5.484, 22.078], [-0.217, 6.318, 22.211], [-2.776, 7.119, 22.112], [-5.408, 7.855, 21.976], [-8.084, 8.639, 22.216], [-4.084, 2.414, 22.022], [-0.946, 9.086, 21.974], [-3.632, 9.906, 22.022], [-6.272, 10.512, 22.145], [0.205, 2.13, 24.09], [2.126, 4.054, 24.174], [-0.526, 4.753, 24.159], [-3.177, 5.547, 24.174], [-5.819, 6.328, 24.073], [-8.519, 7.077, 24.168], [4.029, 5.967, 24.121], [1.41, 6.695, 24.158], [-1.304, 7.534, 24.143], [-3.952, 8.254, 24.083], [-6.542, 8.937, 24.19], [-2.436, 2.868, 24.07], [-5.097, 3.648, 24.083], [-7.74, 4.426, 24.08], [-4.707, 10.919, 24.123], [-1.291, 1.761, 26.275], [0.61, 3.665, 26.275], [-2.051, 4.427, 26.275], [-4.713, 5.189, 26.275], [-7.374, 5.95, 26.275], [-10.036, 6.712, 26.275], [2.511, 5.57, 26.275], [-0.15, 6.331, 26.275], [-2.812, 7.093, 26.275], [-5.473, 7.855, 26.275], [-8.135, 8.617, 26.275], [-3.952, 2.523, 26.275], [-0.911, 8.998, 26.275], [-3.572, 9.759, 26.275], [-6.234, 10.521, 26.275], [0.23, 2.142, 28.402], [2.131, 4.046, 28.402], [-0.531, 4.808, 28.402], [-3.192, 5.57, 28.402], [-5.854, 6.331, 28.402], [-8.515, 7.093, 28.402], [4.032, 5.951, 28.402], [1.37, 6.712, 28.402], [-1.291, 7.474, 28.402], [-3.952, 8.236, 28.402], [-6.614, 8.998, 28.402], [-2.432, 2.904, 28.402], [-5.093, 3.665, 28.402], [-7.755, 4.427, 28.402], [-4.713, 10.902, 28.402]]}, "structure_relaxed_by_DFT": {"cell_angstrom": [[5.703, 5.713, 0.0], [-11.406, 5.713, 0.0], [0.0, 0.0, 33.902]], "elements": ["Sr", "Sr", "Sr", "Sr", "Sr", "Sr", "O", "O", "O", "O", "O", "O", "O", "O", "O", "O", "O", "O", "Sn", "Sn", "Sn", "Sn", "Sn", "Sn", "O", "O", "O", "O", "O", "O", "Sr", "Sr", "Sr", "Sr", "Sr", "Sr", "O", "O", "O", "O", "O", "O", "O", "O", "O", "O", "O", "O", "Sn", "Sn", "Sn", "Sn", "Sn", "Sn", "O", "O", "O", "O", "O", "O", "Sr", "Sr", "Sr", "Sr", "Sr", "Sr", "O", "O", "O", "O", "O", "O", "O", "O", "O", "O", "O", "O", "Sn", "Sn", "Sn", "Sn", "Sn", "Sn", "O", "O", "O", "O", "O", "O", "Sr", "Sr", "Sr", "Sr", "Sr", "Sr", "O", "O", "O", "O", "O", "O", "O", "O", "O", "O", "O", "O", "Sn", "Sn", "Sn", "Sn", "Sn", "Sn", "O", "O", "O", "O", "O", "O", "Ru", "Ru", "Ru", "Ru", "Ru", "Ru", "Ru", "Ru", "Ru", "Ru", "Ru", "Ru", "Ru", "Ru", "Ru", "Ru", "Ru", "Ru", "Ru", "Ru", "Ru", "Ru", "Ru", "Ru", "Ru", "Ru", "Ru", "Ru", "Ru", "Ru", "Ru", "Ru", "Ru", "Ru", "Ru", "Ru", "Ru", "Ru", "Ru", "Ru", "Ru", "Ru", "Ru", "Ru", "Ru", "Ru", "Ru", "Ru", "Ru", "Ru", "Ru", "Ru", "Ru", "Ru", "Ru", "Ru", "Ru", "Ru", "Ru", "Ru"], "positions_angstrom": [[-2.762, 5.908, 5.661], [-8.466, 5.908, 5.661], [2.941, 5.908, 5.661], [-5.795, 8.764, 5.661], [-0.092, 3.051, 5.661], [-5.795, 3.051, 5.661], [-2.559, 8.476, 5.5], [-8.262, 8.476, 5.5], [-2.559, 2.762, 5.5], [-5.998, 5.619, 5.5], [5.408, 5.619, 5.5], [-0.295, 5.619, 5.5], [-4.016, 10.269, 7.308], [1.687, 4.556, 7.308], [-4.016, 4.556, 7.308], [-4.541, 7.413, 7.308], [1.162, 1.699, 7.308], [1.162, 7.413, 7.308], [-2.862, 8.585, 7.51], [2.841, 2.872, 7.51], [-2.862, 2.872, 7.51], [-5.695, 5.728, 7.51], [0.008, 0.015, 7.51], [0.008, 5.728, 7.51], [-1.671, 6.908, 7.791], [-7.375, 6.908, 7.791], [-1.671, 1.195, 7.791], [-6.886, 4.052, 7.792], [-6.886, 9.765, 7.792], [-1.183, 4.052, 7.792], [-8.532, 5.556, 9.565], [2.874, 5.556, 9.565], [-2.829, 5.556, 9.565], [-0.024, 8.412, 9.565], [-5.727, 8.412, 9.565], [-0.024, 2.699, 9.565], [-3.212, 8.65, 9.552], [2.492, 2.936, 9.552], [-3.212, 2.936, 9.552], [-5.344, 5.793, 9.552], [-11.048, 5.793, 9.552], [0.359, 5.793, 9.552], [-6.934, 4.092, 11.308], [-6.934, 9.806, 11.308], [-1.231, 4.092, 11.308], [-1.621, 6.949, 11.308], [-7.324, 6.949, 11.308], [-1.621, 1.236, 11.308], [-5.703, 5.713, 11.568], [0.0, 0.0, 11.568], [0.0, 5.713, 11.568], [-2.852, 8.57, 11.568], [2.852, 2.857, 11.568], [-2.852, 2.857, 11.568], [-4.467, 7.33, 11.854], [1.236, 1.616, 11.854], [1.236, 7.33, 11.854], [-4.088, 10.186, 11.854], [1.615, 4.473, 11.854], [-4.088, 4.473, 11.854], [-2.857, 5.86, 13.568], [-8.591, 5.876, 13.574], [2.826, 5.862, 13.571], [-5.679, 8.717, 13.584], [0.048, 3.021, 13.583], [-5.685, 2.992, 13.574], [-2.495, 8.495, 13.595], [-8.19, 8.503, 13.6], [-2.454, 2.788, 13.589], [-6.081, 5.649, 13.594], [5.332, 5.651, 13.591], [-0.354, 5.649, 13.6], [-4.106, 10.181, 15.329], [1.624, 4.488, 15.334], [-4.084, 4.466, 15.32], [-4.456, 7.308, 15.39], [1.259, 1.608, 15.342], [1.252, 7.347, 15.321], [-2.848, 8.574, 15.609], [2.849, 2.879, 15.626], [-2.832, 2.858, 15.592], [-5.712, 5.698, 15.598], [-0.006, 0.011, 15.601], [0.03, 5.732, 15.628], [-1.59, 6.974, 15.852], [-7.299, 6.976, 15.894], [-1.598, 1.26, 15.899], [-6.957, 4.109, 15.882], [-6.942, 9.826, 15.867], [-1.223, 4.118, 15.897], [-8.614, 5.591, 17.545], [2.923, 5.645, 17.664], [-2.831, 5.543, 17.481], [0.01, 8.479, 17.608], [-5.732, 8.392, 17.533], [-0.006, 2.711, 17.643], [-3.25, 8.749, 17.634], [2.411, 2.963, 17.659], [-3.197, 2.877, 17.64], [-5.317, 5.61, 17.645], [-11.047, 5.876, 17.647], [0.497, 5.843, 17.664], [-6.737, 3.924, 19.752], [-6.986, 9.905, 18.984], [-1.274, 4.226, 19.09], [-1.595, 7.039, 18.918], [-7.308, 6.904, 19.066], [-1.489, 1.398, 19.686], [-5.758, 5.763, 19.636], [-11.374, 5.591, 19.661], [-0.104, 5.814, 19.633], [-2.819, 8.458, 19.63], [2.993, 2.834, 19.639], [-2.769, 3.012, 19.646], [-4.784, 7.612, 19.906], [1.318, 1.518, 19.944], [1.246, 7.629, 19.959], [-3.814, 10.236, 19.921], [1.583, 4.56, 20.15], [-3.899, 4.844, 20.002], [-1.333, 1.679, 21.951], [0.653, 3.682, 22.044], [-2.057, 4.5, 22.04], [-4.598, 5.092, 22.024], [-7.433, 5.995, 22.026], [-10.05, 6.797, 22.017], [2.451, 5.478, 22.036], [-0.204, 6.285, 22.188], [-2.785, 7.126, 22.068], [-5.42, 7.857, 21.962], [-8.109, 8.625, 22.195], [-4.089, 2.41, 22.008], [-0.942, 9.079, 21.963], [-3.644, 9.865, 22.012], [-6.277, 10.513, 22.112], [0.209, 2.123, 24.048], [2.116, 4.037, 24.119], [-0.542, 4.75, 24.099], [-3.196, 5.559, 24.111], [-5.849, 6.315, 24.04], [-8.52, 7.054, 24.119], [4.018, 5.948, 24.079], [1.39, 6.693, 24.123], [-1.31, 7.507, 24.095], [-3.964, 8.227, 24.061], [-6.576, 8.959, 24.143], [-2.447, 2.87, 24.036], [-5.098, 3.636, 24.069], [-7.757, 4.417, 24.039], [-4.718, 10.902, 24.097], [-1.303, 1.752, 26.176], [0.598, 3.656, 26.176], [-2.064, 4.418, 26.176], [-4.725, 5.18, 26.176], [-7.387, 5.941, 26.176], [-10.048, 6.703, 26.176], [2.499, 5.56, 26.176], [-0.163, 6.322, 26.176], [-2.824, 7.084, 26.176], [-5.486, 7.846, 26.176], [-8.147, 8.607, 26.176], [-3.965, 2.513, 26.176], [-0.923, 8.988, 26.176], [-3.585, 9.75, 26.176], [-6.246, 10.512, 26.176], [0.218, 2.132, 28.304], [2.119, 4.037, 28.304], [-0.543, 4.799, 28.304], [-3.204, 5.56, 28.304], [-5.866, 6.322, 28.304], [-8.527, 7.084, 28.304], [4.02, 5.941, 28.304], [1.358, 6.703, 28.304], [-1.303, 7.465, 28.304], [-3.965, 8.226, 28.304], [-6.626, 8.988, 28.304], [-2.444, 2.894, 28.304], [-5.106, 3.656, 28.304], [-7.767, 4.418, 28.304], [-4.725, 10.893, 28.304]]}, "notes_on_the_results": {"warnings": ["The ceramic's top, from which the height is taken, is at its highest O, and 0.27 Å above the bare face's. Of the atoms in its outer 1 Å, 4 of 12 O have risen by 0.13 to 0.33 Å and 4 of 12 O have sunk by 0.33 to 0.50 Å. The rest have kept their heights within 0.1 Å."]}, "run_times": ["search of a film's placings with PET-MAD (180 atoms): 168 s on 16 vCPUs (AMD EPYC).", "r²SCAN+rVV10 relaxation of a slab, 5 runs (60 to 180 atoms): 46 to 857 s each on 16 vCPUs (AMD EPYC, Intel Xeon).", "r²SCAN+rVV10 levels of a slab (180 atoms): 197 s on 16 vCPUs (AMD EPYC)."]}